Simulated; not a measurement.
{"what": "The passage of one Pb atom through monolayer 1H-MoS₂ with O in place of one S of the upper face.", "series": ["Metals through monolayer 1H-MoS₂ with O in place of one S of the upper face (the metal changes)", "Pb through openings in monolayer 1H-MoS₂ (the opening changes)", "Pb through sheets with O in place of one chalcogen of the upper face (the sheet changes)"], "method": "Plane-wave PAW DFT in our DFT code, with a smooth cutoff about 540 eV, Gaussian smearing of 0.01 eV, a dipole correction and a search for lower electronic states at each minimum and top. Structures, and every value that names no other method, are from r²SCAN+rVV10 on Γ alone, at its own lattice constant. The values of HSE06+rVV10, rev-vdW-DF2, RPBE are single points at those structures, and not their own minima or saddles. HSE06's rVV10 has our DFT code's own fitted damping. RPBE has no dispersion. VASP 6.6.1 repeated r²SCAN+rVV10's single points with its own PAW datasets, at 600 eV. Each value under energies includes the change that r²SCAN+rVV10 gave on a Γ-centred 3×3 k-mesh. The periodic cell is neutral, with one guest, and the sheet free-standing, with no substrate, metal film or field. Energies are static, with no zero-point or thermal terms, and with collinear spin and no spin–orbit coupling.", "search": "The learned potential PET-MAD-S 1.6 proposed the structures: it dropped the atom on up to ten spots of each face (or of one, where they're alike) and put it at 16 random places in the sheet, all within 2.4 Å of the defect's middle, and relaxed 6 ways through, of which 3 had their minima relaxed in DFT. The minima and tops given here were then relaxed in r²SCAN+rVV10, with every atom free and the cell fixed, the tops by a climbing elastic band. The atom was also dropped into the widest channel in r²SCAN+rVV10 itself. The path is the lowest over all those hops, which may be joined through copies by symmetry. Hops that looked far lower than the highest weren't climbed. No path was tried on which the atom stays behind in place of one of the sheet's, so a lower route may exist.", "lab_check": "The barriers are unchecked, as we found no measured one for a metal's passage through a known opening. Against related measurements, mostly on supported sheets or bulk crystals, r²SCAN+rVV10 missed two of our marks. Taking a top under the free atom's energy plus 0.3 eV as passable, it gave 4 of 5 reported outcomes (3 of them inferred with DFT's help), but not the only one that was blocked, Au at bilayer silica. For K on graphene it gave a binding 46% (0.46 eV) stronger, and a height just over 7% lower, than those on graphite, against marks of 25% and 7%. It met our marks on 6 bond lengths in graphene's holes (1.2% off on average; 4 are EXAFS fits of N-doped carbon powders) and on adatoms' sites and magnetism (5 of 6 right, but not Co's site).", "known_errors": "The search can miss a lower path or minimum. A second one, with other random starts and twice the effort, moved 5 of 58 random cases' barriers by over 0.1 eV: one down by 0.4 eV (53%), and four up by 8 to 14%. Another learned potential led DFT to a barrier over 0.1 eV lower in 2 of 27 (by 4 to 5%), and to such a deeper minimum in 1 of 28 (by 7% of its binding). Cells about twice as large moved 10 barriers by 0.05 eV on average (1.5% of their mean, but 45% of the smallest), and their binding energies by up to 7%, though the cases that depend most on the k-mesh weren't among them. In 4 cases VASP, on the same structures, differed by up to 0.02 eV in the barrier (at most 8%) and up to 0.13 eV in the binding energy (29% of that one).", "definitions": "A minimum counts if the guest has pulled none of the sheet's atoms from its place and lies within 3.2 Å of the defect's axis, or else only where no other was found. A landing is the lowest such one that an atom dropped from that side relaxed into, which can lie within the sheet, or at which the proposed paths stopped at over 2.1 Å from the middle on that side, if the way from there has the same top. A barrier is the path's top over that landing, so it leaves out the energy to get away again afterwards. The binding energy is the free atom's and the empty sheet's, less that of the deepest minimum that counts, which needn't lie on the path. A height is over the sheet's middle plane, as that lies about the atom. The solid metal is fcc Pb.", "empty_sheet": {"cell": "Mo27S53O1", "unstrained_lattice_constant_A": 3.172, "faces_are_alike": false, "widest_straight_channel_radius_to_the_nuclei_A": 1.78, "cell_moment_muB": {"r²SCAN+rVV10": 0.0, "HSE06+rVV10": 0.0, "rev-vdW-DF2": 0.0, "RPBE": 0.0, "r²SCAN+rVV10 in VASP": 0.0}, "highest_filled_and_lowest_empty_level_from_the_upper_vacuum_eV": {"r²SCAN+rVV10": [-6.13, -4.46], "HSE06+rVV10": [-6.46, -4.34]}, "about": "This is the lowest form that was found from starts near the plain cut. One whose atoms have hopped to other sites could be lower.", "largest_move_as_the_opening_relaxed_A": 0.18}, "free_atom_moment_muB": {"r²SCAN+rVV10": 2.0, "HSE06+rVV10": 2.0, "rev-vdW-DF2": 2.0, "RPBE": 2.0, "r²SCAN+rVV10 in VASP": 2.0}, "outcome": "In r²SCAN+rVV10 the cell's moment is 2 μB at the upper landing and 0 at the top, so the barrier assumes that the spin changes freely on the way.", "energies": {"barrier_from_above_eV": {"r²SCAN+rVV10": 7.02, "HSE06+rVV10": 6.01, "rev-vdW-DF2": 7.01, "RPBE": 7.44, "r²SCAN+rVV10 in VASP": 7.11}, "barrier_from_below_eV": {"r²SCAN+rVV10": 6.81, "HSE06+rVV10": 5.83, "rev-vdW-DF2": 6.78, "RPBE": 7.46, "r²SCAN+rVV10 in VASP": 6.9}, "binding_energy_eV": {"r²SCAN+rVV10": 1.31, "HSE06+rVV10": 1.27, "rev-vdW-DF2": 1.37, "RPBE": 0.58, "r²SCAN+rVV10 in VASP": 1.3}, "top_over_the_free_atom_eV": {"r²SCAN+rVV10": 5.71, "HSE06+rVV10": 4.75, "rev-vdW-DF2": 5.64, "RPBE": 6.86, "r²SCAN+rVV10 in VASP": 5.8}, "deepest_minimum_over_the_solid_metal_eV": {"r²SCAN+rVV10": 1.79}, "top_over_the_solid_metal_eV": {"r²SCAN+rVV10": 8.82}, "deepest_minimum_over_an_adatom_on_the_perfect_sheet_eV": {"r²SCAN+rVV10": -0.2, "HSE06+rVV10": -0.16, "rev-vdW-DF2": -0.2, "RPBE": 0.01}, "top_over_an_adatom_on_the_perfect_sheet_eV": {"r²SCAN+rVV10": 6.83, "HSE06+rVV10": 5.85, "rev-vdW-DF2": 6.81, "RPBE": 7.45}}, "agreement": {"barrier_from_above": "The 4 functionals span 1.43 eV (20% of r²SCAN+rVV10's value), and agree on the sign.", "binding_energy": "The 4 functionals span 0.79 eV (60% of r²SCAN+rVV10's value), and agree on the sign.", "top_over_the_free_atom": "The 4 functionals span 2.11 eV (37% of r²SCAN+rVV10's value), and agree on the sign."}, "rates": {"about": "log₁₀ of the passages a second of an atom at the upper landing, by Arrhenius's law with an assumed, and not calculated, attempt frequency of 10¹³ per second. It leaves out getting away on the far side, and the atom's leaving by easier ways.", "at_100_C": {"r²SCAN+rVV10": -81.8, "HSE06+rVV10": -68.2, "rev-vdW-DF2": -81.7, "RPBE": -87.5, "spread_in_decades": 19.3}, "at_400_C": {"r²SCAN+rVV10": -39.6, "HSE06+rVV10": -32.0, "rev-vdW-DF2": -39.5, "RPBE": -42.7, "spread_in_decades": 10.7}}, "landing_from_above": {"height_A": 3.44, "nearest_neighbours_A": {"O": [2.34]}, "guest_hirshfeld_moment_muB": 1.08, "guest_bader_charge_e": 0.57, "largest_move_of_a_sheet_atom_A": 0.04, "cell_moment_muB": {"r²SCAN+rVV10": 2.0, "HSE06+rVV10": 2.0, "rev-vdW-DF2": 2.0, "RPBE": 2.0, "r²SCAN+rVV10 in VASP": 2.0}, "highest_filled_and_lowest_empty_level_from_the_upper_vacuum_eV": {"r²SCAN+rVV10": [-4.36, -4.22], "HSE06+rVV10": [-4.44, -4.11]}}, "landing_from_below": {"height_A": -4.26, "nearest_neighbours_A": {"S": [2.61]}, "guest_hirshfeld_moment_muB": 1.32, "guest_bader_charge_e": 0.36, "largest_move_of_a_sheet_atom_A": 0.03, "cell_moment_muB": {"r²SCAN+rVV10": 2.0, "HSE06+rVV10": 2.0, "rev-vdW-DF2": 2.0, "RPBE": 2.0, "r²SCAN+rVV10 in VASP": 2.0}, "highest_filled_and_lowest_empty_level_from_the_upper_vacuum_eV": {"r²SCAN+rVV10": [-4.96, -4.47], "HSE06+rVV10": [-5.11, -4.35]}}, "top_of_the_path": {"height_A": -0.06, "nearest_neighbours_A": {"O": [2.09], "S": [2.44], "Mo": [2.46, 2.77, 2.77]}, "guest_hirshfeld_moment_muB": 0.0, "guest_bader_charge_e": 0.85, "sheet_bonds_opened": ["Mo–O from 2.06 to 4.30 Å", "Mo–S from 2.41 to 4.53 Å"], "sheet_bonds_made": ["Mo–S from 4.07 to 2.49 Å", "Mo–S from 4.02 to 2.48 Å"], "largest_move_of_a_sheet_atom_A": 1.72, "cell_moment_muB": {"r²SCAN+rVV10": 0.0, "HSE06+rVV10": 0.0, "rev-vdW-DF2": 0.0, "RPBE": 0.0, "r²SCAN+rVV10 in VASP": 0.0}, "highest_filled_and_lowest_empty_level_from_the_upper_vacuum_eV": {"r²SCAN+rVV10": [-5.5, -4.76], "HSE06+rVV10": [-5.83, -4.64]}, "energy_of_bending_the_sheet_alone_eV": 8.19}, "path": {"about": "From above to below, in r²SCAN+rVV10, without the finer mesh. Energies count from the landing from above, and the images' include the smearing's entropy.", "steps": [{"minimum_eV": 0.0, "height_A": 3.44, "nearest_neighbours_A": {"O": [2.34]}}, {"hop": "climbed", "top_eV": 6.95, "images_height_A": [3.44, 2.79, 2.49, 1.15, -0.06, -1.29, -2.93, -3.98, -4.18], "images_eV": [0.0, 0.43, 3.83, 6.7, 6.95, 6.72, 2.77, 0.28, 0.19], "images_cell_moment_muB": [2.0, 0.0, 0.0, 0.0, 0.0, 0.0, 0.0, 2.0, 2.0]}, {"minimum_eV": 0.19, "height_A": -4.18, "nearest_neighbours_A": {"S": [2.63]}}, {"hop": "not climbed, as it looked far lower than the highest"}, {"minimum_eV": 0.19, "height_A": -4.26, "nearest_neighbours_A": {"S": [2.61]}}], "crosses_this_far_from_the_axis_A": 1.0, "higher_paths_tops_eV": [7.08, 7.97]}, "structures": {"about": "Cartesian positions in Å, from r²SCAN+rVV10, of the guest and of 24 of the sheet's atoms about its way.", "cell": [[14.276, 8.242, 0.0], [-14.276, 8.242, 0.0], [0.0, 0.0, 17.0]], "empty": ["Mo 3.16 -1.82 -0.02", "Mo 1.52 0.88 -0.08", "S 3.10 0.01 1.53", "S 3.17 0.01 -1.58", "Mo -1.52 0.88 -0.08", "O 0.00 0.00 1.00", "S 0.00 0.00 -1.73", "Mo -3.17 3.65 0.00", "S -1.55 2.68 1.53", "S -1.60 2.74 -1.58", "Mo 0.00 3.64 -0.02", "S 1.55 2.68 1.53", "S 1.60 2.74 -1.58", "Mo 3.17 3.65 0.00", "Mo -1.57 -4.56 0.00", "Mo -3.16 -1.82 -0.02", "S -1.54 -2.68 1.53", "S -1.57 -2.75 -1.58", "Mo 0.00 -1.75 -0.08", "S 1.54 -2.68 1.53", "S 1.57 -2.75 -1.58", "Mo -4.74 0.92 0.00", "S -3.10 0.01 1.53", "S -3.17 0.01 -1.58"], "landing_from_above": ["Pb -0.02 0.02 3.36", "Mo 3.15 -1.82 -0.03", "Mo 1.55 0.89 -0.10", "S 3.08 0.01 1.53", "S 3.18 0.01 -1.60", "Mo -1.55 0.89 -0.10", "O 0.00 0.00 1.02", "S 0.00 0.00 -1.72", "Mo -3.16 3.65 0.00", "S -1.55 2.67 1.53", "S -1.60 2.75 -1.60", "Mo 0.00 3.63 -0.02", "S 1.55 2.67 1.53", "S 1.60 2.75 -1.60", "Mo 3.16 3.65 0.00", "Mo -1.58 -4.56 0.00", "Mo -3.15 -1.82 -0.02", "S -1.54 -2.67 1.53", "S -1.58 -2.76 -1.60", "Mo 0.00 -1.79 -0.09", "S 1.54 -2.67 1.53", "S 1.58 -2.76 -1.60", "Mo -4.74 0.92 0.00", "S -3.08 0.01 1.53", "S -3.18 0.01 -1.60"], "landing_from_below": ["Pb -0.01 0.02 -4.34", "Mo 3.15 -1.82 -0.02", "Mo 1.54 0.89 -0.06", "S 3.11 0.00 1.54", "S 3.17 0.02 -1.58", "Mo -1.54 0.89 -0.06", "O 0.00 0.00 0.98", "S 0.00 0.00 -1.72", "Mo -3.17 3.65 0.00", "S -1.56 2.69 1.54", "S -1.60 2.73 -1.58", "Mo 0.00 3.64 -0.02", "S 1.56 2.69 1.54", "S 1.60 2.73 -1.58", "Mo 3.17 3.65 0.00", "Mo -1.58 -4.57 0.00", "Mo -3.15 -1.82 -0.02", "S -1.55 -2.69 1.54", "S -1.57 -2.75 -1.58", "Mo 0.00 -1.78 -0.06", "S 1.55 -2.69 1.54", "S 1.57 -2.75 -1.58", "Mo -4.74 0.92 0.00", "S -3.11 0.00 1.54", "S -3.17 0.02 -1.58"], "top_of_the_path": ["Pb -0.88 0.51 -0.11", "Mo 3.31 -1.91 -0.07", "Mo 1.87 0.78 -0.13", "S 3.31 -0.09 1.52", "S 3.43 -0.08 -1.66", "Mo -3.00 1.73 0.03", "O 0.60 -0.35 1.09", "S 0.53 -0.30 -1.94", "Mo -3.19 4.16 0.03", "S -1.67 3.02 1.59", "S -1.70 3.05 -1.57", "Mo 0.03 3.74 -0.01", "S 1.57 2.61 1.48", "S 1.60 2.72 -1.58", "Mo 3.16 3.61 -0.01", "Mo -1.54 -4.54 -0.01", "Mo -3.22 -1.89 -0.01", "S -1.48 -2.66 1.48", "S -1.56 -2.75 -1.58", "Mo 0.27 -2.01 -0.14", "S 1.74 -2.83 1.52", "S 1.79 -2.93 -1.66", "Mo -5.20 0.68 0.03", "S -3.45 -0.07 1.59", "S -3.49 -0.05 -1.57"]}, "run_times": ["relaxation with r²SCAN+rVV10 in our DFT code (3 atoms): 6 s on 8 vCPUs (AMD EPYC).", "starting structures, relaxed by the learned potential PET-MAD-S 1.6 (81 atoms): 47 s on 4 vCPUs (AMD EPYC).", "r²SCAN+rVV10 relaxations in our DFT code, with searches for lower electronic states, 13 runs (81 to 82 atoms): 110 to 1,117 s each on 16 vCPUs (AMD EPYC, Intel Xeon).", "a search for resting places and paths, by the learned potential PET-MAD-S 1.6 (82 atoms): 1,104 s on 8 vCPUs (AMD EPYC).", "r²SCAN+rVV10 climbing elastic band in our DFT code, with a search for lower electronic states at its top, 3 runs (82 atoms): 4,028 to 6,105 s each on 16 vCPUs (Intel Xeon).", "single points in our DFT code, with searches for lower electronic states, by r²SCAN+rVV10, rev-vdW-DF2, RPBE, 5 runs (1 to 82 atoms): 237 to 5,463 s each on 16 vCPUs (AMD EPYC, Intel Xeon).", "HSE06+rVV10 single point in our DFT code, started from r²SCAN+rVV10's, with searches for lower electronic states, 4 runs (1 to 82 atoms): 38 to 153 s each on one H100.", "single points in our DFT code, with searches for lower electronic states, by r²SCAN+rVV10 (81 atoms): 233 s on 16 vCPUs (AMD EPYC).", "HSE06+rVV10 single point in our DFT code, started from r²SCAN+rVV10's, with searches for lower electronic states (81 atoms): 45 s on one H200.", "r²SCAN+rVV10 relaxation of the solid metal in our DFT code (1 atoms): 9 s on 8 vCPUs (AMD EPYC)."]}